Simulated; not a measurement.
{"material": "Cmcm ScSi(001) on R-3m Sb(0001)", "family": "joints between two conductors", "design": {"substrate": "Sb", "film": "ScSi", "fit": 1}, "method": "One abrupt interface between two stoichiometric slabs in vacuum, at 0 K, with the film strained to the substrate. Indices are on the axes of each space group's standard setting. Each crystal was relaxed beforehand in r²SCAN+rVV10 in VASP. The learned potential PET-MAD ranked its faces and endings, and with D3 chose the arrangement, and but for magnetic metals and some other magnets set the film's thinning and inner displacements and each slab's far face, which DFT holds as they are. r²SCAN+rVV10 in our DFT code (PAW, 480 eV, dipole correction) relaxed up to 6 Å on each side of the interface, and the same atoms of each slab alone, for up to three pairs of endings. The values are those of the pair with the highest work of separation less the cost of its two cuts, which is the potential's less what the bare slabs gain in DFT.", "check_against_measurements": {"summary": "The works were compared with published values for 30 pairs. The 6 pairs of solid elements, whose values rest on estimated surface energies, were 0.27 J/m² off (root mean square), but the 24 of a metal on a carbide, nitride or boride, mostly measured as liquid drops and then raised by 28% (the median by which the solid metals' calculated surface energies exceed their liquids' measured surface tensions), were 1.3 J/m² too high on average, and their differences hardly beat predicting none (1.15 against 1.26 J/m²). The work functions of 41 faces, nearly all of elements, were 0.31 eV off, and 0.11 eV too low on average. Works between other compounds, and the distance, are unchecked. About a fifth of the library was added after this comparison: most of its magnets, ordered alloys and semimetals, every crystal of over 24 atoms, and those with Pr, Nd or a noble gas.", "properties": {"work of separation": {"bar": "missed, with an error in a change of 1.18 J/m², against a bar of 0.45 and 1.44 for predicting no change", "least_change_taken_as_resolved": "1.45 J/m²"}, "contact potential": {"bar": "missed, with an error in a change of 0.41 eV, against a bar of 0.30 and 0.82 for predicting no change", "least_change_taken_as_resolved": "0.45 eV"}}}, "warnings": ["Nothing tests how far the two crystals would react in time, or whether this interface could be grown. Other faces, endings or oxygen contents can give very different values."], "caution": "Some of these results are doubtful; see the notes after them.", "substrate": {"formula": "Sb", "space_group": "R-3m", "lattice_lengths_A": [4.33, 4.33, 11.337], "face": "(0001)", "cells_in_the_ending": 1, "outer_planes_before_relaxing": "Sb, Sb at 1.5 Å", "bare_work_function_eV": 4.27}, "film": {"formula": "ScSi", "space_group": "Cmcm", "lattice_lengths_A": [3.986, 9.885, 3.663], "face": "(001)", "cells_in_the_ending": 1, "outer_planes_before_relaxing": "ScSi, ScSi at 1.8 Å", "on_the_relaxed_bare_face": "each element's outermost atom lies at a depth of 0.0 Å for Si and 0.1 Å for Sc", "note": "The lattice lengths are the unstrained crystal's, and the bare levels the strained film's.", "bare_work_function_eV": 3.67}, "fit": "5 cells of ScSi(001) on 6 of Sb(0001), with [310] along [10-10], in 97.4 Å² and 118 atoms; the film is strained by +2.4% and −3.4% in the plane and +0.4% along its normal", "values": {"work_of_separation_J_per_m2": 0.87, "shortest_distance_across_A": 2.62, "contact_potential_eV": -0.59}, "standard_errors": {}, "definitions": {"work_of_separation_J_per_m2": "The energy to part the interface into two relaxed slabs, with the film still strained.", "shortest_distance_across_A": "The shortest distance between an atom of the substrate and one of the film.", "contact_potential_eV": "The film's work function less the substrate's, on the bare faces that join."}, "search": ["the learned potential PET-MAD, with D3's dispersion, relaxed 32 placings, and has a work of separation of 1.17 J/m² for this one", "Sb ends, before relaxing and in one cell of its face, in Sb, Sb at 1.5 Å", "ScSi ends, before relaxing and in one cell of its face, in ScSi, ScSi at 1.8 Å"], "other_endings": [], "bonding": "shortest distance across 2.62 Å (Si–Sb, the film's atom first); contacts within 1.17 times their covalent radii and 0.7 Å of both atoms' shortest: Si–Sb 5.1 per nm² at 2.62–2.92 Å, Sc–Sb 14.4 per nm² at 2.88–3.61 Å", "structure": {"cell_A": [[0.0, 7.499, 0.0], [-12.989, 0.0, 0.0], [0.0, 0.0, 40.32]], "symbols": "Sb Sb Sb Sb Sb Sb Sb Sb Sb Sb Sb Sb Sb Sb Sb Sb Sb Sb Sb Sb Sb Sb Sb Sb Sb Sb Sb Sb Sb Sb Sb Sb Sb Sb Sb Sb Sb Sb Sb Sb Sb Sb Sb Sb Sb Sb Sb Sb Sc Si Sc Si Sc Si Sc Si Sc Si Sc Si Sc Si Sc Si Sc Si Sc Si Sc Si Sc Si Sc Si Sc Si Sc Si Sc Si Sc Si Sc Si Sc Si Sc Si Sc Si Sc Si Sc Si Sc Si Sc Si Sc Si Sc Si Sc Si Sc Si Sc Si Sc Si Sc Si Sc Si Sc Si Sc Si", "substrate_atoms": 48, "positions_from_the_learned_potential_A": [[-8.66, 0.01, 7.17], [-6.49, 1.25, 8.67], [-8.65, 2.5, 10.99], [-6.49, 3.75, 12.48], [-6.49, 1.25, 14.74], [-8.56, 2.53, 16.31], [-8.62, 7.38, 18.49], [-6.52, 1.32, 20.15], [-10.82, 3.75, 7.17], [-8.66, 5.0, 8.67], [-10.82, 6.25, 10.99], [-8.66, 7.5, 12.48], [-8.66, 5.0, 14.74], [-10.8, 6.25, 16.25], [-10.79, 3.53, 18.36], [-8.77, 4.79, 20.04], [-4.33, 0.01, 7.17], [-2.16, 1.25, 8.67], [-4.32, 2.5, 10.99], [-2.16, 3.75, 12.48], [-2.16, 1.25, 14.74], [-4.28, 2.49, 16.3], [-4.44, 0.19, 18.36], [-2.07, 1.35, 19.8], [-6.49, 3.75, 7.17], [-4.33, 5.0, 8.67], [-6.49, 6.25, 10.99], [-4.33, 7.5, 12.48], [-4.33, 5.0, 14.74], [-6.46, 6.25, 16.27], [-6.54, 3.81, 18.46], [-4.19, 5.45, 20.43], [-12.99, 0.01, 7.17], [-10.82, 1.25, 8.67], [-12.98, 2.5, 10.99], [-10.82, 3.75, 12.48], [-10.82, 1.25, 14.74], [-0.03, 2.47, 16.27], [-0.06, 7.4, 18.25], [-10.91, 0.98, 19.87], [-2.16, 3.75, 7.17], [-12.99, 5.0, 8.67], [-2.16, 6.25, 10.99], [-0.0, 7.5, 12.48], [-12.99, 5.0, 14.74], [-2.19, 6.22, 16.24], [-2.35, 3.95, 18.42], [-12.89, 4.86, 19.85], [-11.83, 2.41, 33.04], [-1.22, 0.66, 33.15], [-1.93, 2.62, 31.26], [-12.7, 4.28, 31.24], [-11.87, 2.39, 29.4], [-1.08, 0.75, 29.4], [-1.91, 2.63, 27.58], [-12.7, 4.28, 27.58], [-11.86, 2.4, 25.76], [-1.07, 0.76, 25.77], [-1.88, 2.65, 23.98], [-12.7, 4.33, 23.93], [-11.82, 2.49, 22.14], [-1.04, 0.75, 22.18], [-1.44, 5.41, 33.04], [-3.82, 3.66, 33.15], [-4.53, 5.62, 31.26], [-2.31, 7.28, 31.24], [-1.48, 5.39, 29.4], [-3.68, 3.75, 29.4], [-4.51, 5.63, 27.58], [-2.31, 7.28, 27.58], [-1.48, 5.41, 25.77], [-3.69, 3.74, 25.76], [-4.49, 5.62, 23.92], [-2.34, 7.31, 23.94], [-1.52, 5.45, 22.15], [-3.62, 3.53, 22.12], [-6.64, 3.91, 33.04], [-9.02, 2.16, 33.15], [-9.72, 4.12, 31.26], [-7.5, 5.78, 31.24], [-6.67, 3.89, 29.4], [-8.88, 2.25, 29.4], [-9.7, 4.13, 27.58], [-7.51, 5.78, 27.58], [-6.67, 3.88, 25.77], [-8.87, 2.24, 25.76], [-9.68, 4.13, 23.92], [-7.49, 5.74, 23.91], [-6.55, 3.87, 21.91], [-8.9, 2.26, 22.08], [-4.04, 0.91, 33.04], [-6.42, 6.66, 33.15], [-7.12, 1.12, 31.26], [-4.91, 2.78, 31.24], [-4.07, 0.89, 29.4], [-6.28, 6.75, 29.4], [-7.11, 1.13, 27.58], [-4.91, 2.78, 27.58], [-4.09, 0.9, 25.77], [-6.28, 6.73, 25.74], [-7.1, 1.12, 23.9], [-4.93, 2.76, 23.91], [-4.04, 0.83, 22.01], [-6.31, 6.66, 22.09], [-9.24, 6.91, 33.04], [-11.62, 5.16, 33.15], [-12.32, 7.12, 31.26], [-10.1, 1.28, 31.24], [-9.27, 6.89, 29.4], [-11.47, 5.25, 29.4], [-12.3, 7.13, 27.58], [-10.1, 1.28, 27.58], [-9.26, 6.89, 25.76], [-11.46, 5.25, 25.77], [-12.27, 7.16, 23.96], [-10.07, 1.29, 23.92], [-9.17, 6.97, 22.0], [-11.44, 5.31, 22.15]], "relaxed_positions_A": [[-8.66, 0.01, 7.17], [-6.49, 1.25, 8.67], [-8.65, 2.5, 10.99], [-6.49, 3.75, 12.48], [-6.49, 1.25, 14.74], [-8.58, 2.51, 16.31], [-8.61, 7.37, 18.49], [-6.54, 1.35, 20.18], [-10.82, 3.75, 7.17], [-8.66, 5.0, 8.67], [-10.82, 6.25, 10.99], [-8.66, 7.5, 12.48], [-8.66, 5.0, 14.74], [-10.8, 6.25, 16.28], [-10.8, 3.49, 18.42], [-8.73, 4.8, 20.02], [-4.33, 0.01, 7.17], [-2.16, 1.25, 8.67], [-4.32, 2.5, 10.99], [-2.16, 3.75, 12.48], [-2.16, 1.25, 14.74], [-4.3, 2.49, 16.31], [-4.42, 0.16, 18.42], [-2.14, 1.39, 19.75], [-6.49, 3.75, 7.17], [-4.33, 5.0, 8.67], [-6.49, 6.25, 10.99], [-4.33, 7.5, 12.48], [-4.33, 5.0, 14.74], [-6.47, 6.23, 16.26], [-6.44, 3.83, 18.53], [-4.23, 5.51, 20.59], [-12.99, 0.01, 7.17], [-10.82, 1.25, 8.67], [-12.98, 2.5, 10.99], [-10.82, 3.75, 12.48], [-10.82, 1.25, 14.74], [-0.03, 2.49, 16.3], [-0.07, 7.37, 18.3], [-10.9, 0.92, 19.89], [-2.16, 3.75, 7.17], [-12.99, 5.0, 8.67], [-2.16, 6.25, 10.99], [0.0, 7.5, 12.48], [-12.99, 5.0, 14.74], [-2.19, 6.23, 16.25], [-2.36, 3.94, 18.42], [-12.9, 4.83, 19.84], [-11.8, 2.38, 33.13], [-1.19, 0.63, 33.24], [-1.9, 2.59, 31.35], [-12.67, 4.25, 31.33], [-11.84, 2.36, 29.49], [-1.05, 0.72, 29.49], [-1.88, 2.6, 27.67], [-12.67, 4.25, 27.67], [-11.8, 2.4, 25.82], [-1.03, 0.75, 25.84], [-1.85, 2.63, 24.01], [-12.66, 4.3, 23.95], [-11.73, 2.48, 22.17], [-1.0, 0.71, 22.18], [-1.41, 5.38, 33.13], [-3.79, 3.63, 33.24], [-4.49, 5.59, 31.35], [-2.28, 7.25, 31.33], [-1.44, 5.36, 29.49], [-3.65, 3.72, 29.49], [-4.48, 5.6, 27.67], [-2.28, 7.25, 27.67], [-1.42, 5.4, 25.83], [-3.63, 3.74, 25.83], [-4.45, 5.6, 23.96], [-2.27, 7.3, 23.99], [-1.48, 5.44, 22.2], [-3.6, 3.48, 22.12], [-6.61, 3.88, 33.13], [-8.99, 2.13, 33.24], [-9.69, 4.09, 31.35], [-7.47, 5.75, 31.33], [-6.64, 3.86, 29.49], [-8.84, 2.22, 29.49], [-9.67, 4.1, 27.67], [-7.47, 5.75, 27.67], [-6.6, 3.88, 25.84], [-8.82, 2.23, 25.83], [-9.64, 4.1, 23.99], [-7.43, 5.72, 23.95], [-6.5, 3.89, 21.92], [-8.83, 2.24, 22.11], [-4.01, 0.88, 33.13], [-6.39, 6.63, 33.24], [-7.09, 1.09, 31.35], [-4.87, 2.75, 31.33], [-4.04, 0.86, 29.49], [-6.25, 6.72, 29.49], [-7.08, 1.1, 27.67], [-4.88, 2.75, 27.67], [-4.02, 0.89, 25.84], [-6.22, 6.72, 25.82], [-7.06, 1.1, 23.97], [-4.87, 2.76, 23.96], [-3.99, 0.83, 22.05], [-6.31, 6.67, 22.1], [-9.2, 6.88, 33.13], [-11.58, 5.13, 33.24], [-12.29, 7.09, 31.35], [-10.07, 1.25, 31.33], [-9.24, 6.86, 29.49], [-11.44, 5.22, 29.49], [-12.27, 7.1, 27.67], [-10.07, 1.25, 27.67], [-9.2, 6.89, 25.81], [-11.42, 5.24, 25.83], [-12.24, 7.13, 24.01], [-10.02, 1.26, 23.96], [-9.13, 6.95, 22.04], [-11.36, 5.3, 22.18]], "largest_force_eV_per_A": 0.031}, "notes_on_the_results": {"warnings": ["Sb has few states at its Fermi level, which its faces, strain or doping can therefore move, and it's calculated without spin–orbit coupling."]}, "run_times": ["structure search with the learned potential PET-MAD and D3 (118 atoms): 136 s on 16 vCPUs (AMD EPYC).", "r²SCAN+rVV10 relaxation of a slab in our DFT code, 3 runs (48 to 118 atoms): 37 to 230 s each on 16 vCPUs (AMD EPYC, Intel Xeon).", "r²SCAN+rVV10 single point of a slab in our DFT code (118 atoms): 223 s on 60 vCPUs (AMD EPYC).", "r²SCAN+rVV10 single point of a slab in our DFT code, 2 runs (48 to 70 atoms): 121 to 178 s each on 16 vCPUs (AMD EPYC)."]}